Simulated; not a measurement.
{"formula": "LaAgO3", "space_group": "Pbcm", "property": "infrared spectrum", "method": {"name": "r²SCAN, from the harmonic vibrations at Γ and the Born charges", "program": "dft", "known_error": "In our tests of r²SCAN on 200 measured infrared and Raman lines of 41 crystals, half of the frequencies were within 1.6% and nine in ten within 7%, soft ones worst, but no intensity was compared with a measurement."}, "notes": ["By symmetry, the optical modes are 8Ag + 9B1g + 7B2g + 6B3g, seen in Raman spectra alone; 6B1u + 8B2u + 7B3u, seen in infrared spectra alone; and 6Au, seen in neither.", "Only a few kinds of bond are examined in naming a mode's motion, so it may also stretch others.", "The lines are at their harmonic, transverse frequencies. Stability away from Γ wasn't calculated. Intensities are areas, averaged over directions and for a mole of the formula as it's written. A relative one has the largest as 100, and is null where symmetry forbids the line. Brackets give the direction of the field that is absorbed. Only the main shares of the kinetic energy are given.", "The remaining notes are on the crystal's structure and ground state.", "In our tests on oxides and fluorides of Cu or Ag that is beyond divalent, the gap in r²SCAN was typically 45 to 65% narrower than HSE06's, which may itself be too wide."], "caution": "Some of these results are doubtful; see the notes after them.", "values": {"infrared_active_lines": 21, "strongest_line_cm-1": 567, "its_intensity_km_per_mol": 638, "total_intensity_km_per_mol": 3329, "highest_polar_longitudinal_frequency_cm-1": 648, "lines": [{"frequency_cm-1": 60, "symmetry": "B2u (∥ b)", "relative_intensity": 0, "raman_active": false, "kinetic_energy": "La 72%, Ag 16%"}, {"frequency_cm-1": 65, "symmetry": "Au", "relative_intensity": null, "raman_active": false, "kinetic_energy": "La 67%, O 16%, Ag 16%"}, {"frequency_cm-1": 74, "symmetry": "B2g", "relative_intensity": null, "raman_active": true, "kinetic_energy": "Ag 59%, La 21%, O 20%"}, {"frequency_cm-1": 79, "symmetry": "Ag", "relative_intensity": null, "raman_active": true, "kinetic_energy": "Ag 53%, La 35%"}, {"frequency_cm-1": 98, "symmetry": "B1g", "relative_intensity": null, "raman_active": true, "kinetic_energy": "La 65%, Ag 32%"}, {"frequency_cm-1": 105, "symmetry": "B3u (∥ a)", "relative_intensity": 0, "raman_active": false, "kinetic_energy": "La 66%, O 17%, Ag 16%"}, {"frequency_cm-1": 116, "symmetry": "Ag", "relative_intensity": null, "raman_active": true, "kinetic_energy": "La 81%, Ag 15%"}, {"frequency_cm-1": 118, "symmetry": "B3g", "relative_intensity": null, "raman_active": true, "kinetic_energy": "La 45%, Ag 33%, O 22%"}, {"frequency_cm-1": 119, "symmetry": "B1g", "relative_intensity": null, "raman_active": true, "kinetic_energy": "La 51%, Ag 46%"}, {"frequency_cm-1": 120, "symmetry": "B3u (∥ a)", "relative_intensity": 11, "raman_active": false, "kinetic_energy": "Ag 50%, La 46%"}, {"frequency_cm-1": 128, "symmetry": "Ag", "relative_intensity": null, "raman_active": true, "kinetic_energy": "La 68%, Ag 31%"}, {"frequency_cm-1": 128, "symmetry": "B2u (∥ b)", "relative_intensity": 2, "raman_active": false, "kinetic_energy": "Ag 74%, La 25%"}, {"frequency_cm-1": 133, "symmetry": "B1g", "relative_intensity": null, "raman_active": true, "kinetic_energy": "La 80%, Ag 20%"}, {"frequency_cm-1": 149, "symmetry": "B1u (∥ c)", "relative_intensity": 16, "raman_active": false, "kinetic_energy": "La 43%, Ag 36%, O 22%"}, {"frequency_cm-1": 154, "symmetry": "B1g", "relative_intensity": null, "raman_active": true, "kinetic_energy": "Ag 81%, O 17%"}, {"frequency_cm-1": 162, "symmetry": "B2u (∥ b)", "relative_intensity": 26, "raman_active": false, "kinetic_energy": "La 47%, Ag 40%"}, {"frequency_cm-1": 175, "symmetry": "B2g", "relative_intensity": null, "raman_active": true, "kinetic_energy": "La 78%"}, {"frequency_cm-1": 178, "symmetry": "Ag", "relative_intensity": null, "raman_active": true, "kinetic_energy": "Ag 68%, O 18%"}, {"frequency_cm-1": 179, "symmetry": "Au", "relative_intensity": null, "raman_active": false, "kinetic_energy": "O 47%, Ag 27%, La 26%"}, {"frequency_cm-1": 180, "symmetry": "B3g", "relative_intensity": null, "raman_active": true, "kinetic_energy": "La 52%, O 32%, Ag 16%"}, {"frequency_cm-1": 183, "symmetry": "B2g", "relative_intensity": null, "raman_active": true, "kinetic_energy": "O 100%"}, {"frequency_cm-1": 195, "symmetry": "B3u (∥ a)", "relative_intensity": 2, "raman_active": false, "kinetic_energy": "Ag 66%, La 25%"}, {"frequency_cm-1": 216, "symmetry": "B1u (∥ c)", "relative_intensity": 23, "raman_active": false, "kinetic_energy": "O 89%"}, {"frequency_cm-1": 242, "symmetry": "Au", "relative_intensity": null, "raman_active": false, "kinetic_energy": "O 91%"}, {"frequency_cm-1": 243, "symmetry": "B1u (∥ c)", "relative_intensity": 0, "raman_active": false, "kinetic_energy": "O 99%"}, {"frequency_cm-1": 261, "symmetry": "B2u (∥ b)", "relative_intensity": 15, "raman_active": false, "kinetic_energy": "O 88%"}, {"frequency_cm-1": 278, "symmetry": "B3u (∥ a)", "relative_intensity": 75, "raman_active": false, "kinetic_energy": "O 87%"}, {"frequency_cm-1": 288, "symmetry": "Au", "relative_intensity": null, "raman_active": false, "kinetic_energy": "O 64%, Ag 36%"}, {"frequency_cm-1": 300, "symmetry": "B3g", "relative_intensity": null, "raman_active": true, "kinetic_energy": "O 81%, Ag 19%"}, {"frequency_cm-1": 312, "symmetry": "B1g", "relative_intensity": null, "raman_active": true, "kinetic_energy": "O 97%"}, {"frequency_cm-1": 319, "symmetry": "B2g", "relative_intensity": null, "raman_active": true, "kinetic_energy": "O 97%"}, {"frequency_cm-1": 322, "symmetry": "B3g", "relative_intensity": null, "raman_active": true, "kinetic_energy": "O 82%, Ag 16%"}, {"frequency_cm-1": 323, "symmetry": "Ag", "relative_intensity": null, "raman_active": true, "kinetic_energy": "O 96%"}, {"frequency_cm-1": 335, "symmetry": "B1u (∥ c)", "relative_intensity": 13, "raman_active": false, "kinetic_energy": "O 94%"}, {"frequency_cm-1": 340, "symmetry": "B2u (∥ b)", "relative_intensity": 38, "raman_active": false, "kinetic_energy": "O 88%"}, {"frequency_cm-1": 362, "symmetry": "B2g", "relative_intensity": null, "raman_active": true, "kinetic_energy": "O 94%"}, {"frequency_cm-1": 367, "symmetry": "B1g", "relative_intensity": null, "raman_active": true, "kinetic_energy": "O 98%"}, {"frequency_cm-1": 371, "symmetry": "Ag", "relative_intensity": null, "raman_active": true, "kinetic_energy": "O 96%"}, {"frequency_cm-1": 380, "symmetry": "B1g", "relative_intensity": null, "raman_active": true, "kinetic_energy": "O 98%"}, {"frequency_cm-1": 399, "symmetry": "Au", "relative_intensity": null, "raman_active": false, "kinetic_energy": "O 97%"}, {"frequency_cm-1": 401, "symmetry": "B3g", "relative_intensity": null, "raman_active": true, "kinetic_energy": "O 97%"}, {"frequency_cm-1": 429, "symmetry": "B2u (∥ b)", "relative_intensity": 23, "raman_active": false, "kinetic_energy": "O 97%"}, {"frequency_cm-1": 433, "symmetry": "B3u (∥ a)", "relative_intensity": 5, "raman_active": false, "kinetic_energy": "O 92%"}, {"frequency_cm-1": 446, "symmetry": "Ag", "relative_intensity": null, "raman_active": true, "kinetic_energy": "O 84%, Ag 16%", "motion": "stretches Ag–O"}, {"frequency_cm-1": 465, "symmetry": "B3u (∥ a)", "relative_intensity": 3, "raman_active": false, "kinetic_energy": "O 86%"}, {"frequency_cm-1": 524, "symmetry": "B1u (∥ c)", "relative_intensity": 89, "raman_active": false, "kinetic_energy": "O 94%", "motion": "stretches Ag–O"}, {"frequency_cm-1": 542, "symmetry": "B2g", "relative_intensity": null, "raman_active": true, "kinetic_energy": "O 99%", "motion": "stretches Ag–O"}, {"frequency_cm-1": 543, "symmetry": "Au", "relative_intensity": null, "raman_active": false, "kinetic_energy": "O 85%, Ag 15%", "motion": "stretches Ag–O"}, {"frequency_cm-1": 565, "symmetry": "B3g", "relative_intensity": null, "raman_active": true, "kinetic_energy": "O 87%", "motion": "stretches Ag–O"}, {"frequency_cm-1": 567, "symmetry": "B1u (∥ c)", "relative_intensity": 100, "raman_active": false, "kinetic_energy": "O 87%", "motion": "stretches Ag–O"}, {"frequency_cm-1": 575, "symmetry": "B2g", "relative_intensity": null, "raman_active": true, "kinetic_energy": "O 83%, Ag 17%", "motion": "stretches Ag–O"}, {"frequency_cm-1": 589, "symmetry": "B1g", "relative_intensity": null, "raman_active": true, "kinetic_energy": "O 100%", "motion": "stretches Ag–O"}, {"frequency_cm-1": 590, "symmetry": "B2u (∥ b)", "relative_intensity": 17, "raman_active": false, "kinetic_energy": "O 98%", "motion": "stretches Ag–O"}, {"frequency_cm-1": 599, "symmetry": "B2u (∥ b)", "relative_intensity": 41, "raman_active": false, "kinetic_energy": "O 88%", "motion": "stretches Ag–O"}, {"frequency_cm-1": 621, "symmetry": "Ag", "relative_intensity": null, "raman_active": true, "kinetic_energy": "O 90%", "motion": "stretches Ag–O"}, {"frequency_cm-1": 622, "symmetry": "B3u (∥ a)", "relative_intensity": 23, "raman_active": false, "kinetic_energy": "O 90%", "motion": "stretches Ag–O"}, {"frequency_cm-1": 644, "symmetry": "B1g", "relative_intensity": null, "raman_active": true, "kinetic_energy": "O 85%", "motion": "stretches Ag–O"}]}, "structure": {"cell": {"a": 4.018, "b": 13.094, "c": 5.7}, "sites": [["Ag", "4d", 0.0773, 0.1721, 0.25], ["La", "4d", 0.2623, 0.9182, 0.25], ["O", "4c", 0.8305, 0.25, 0], ["O", "8e", 0.255, 0.0796, 0.0068]], "relaxed_in": "r²SCAN", "starting_structure": "a calculated one from the Open Quantum Materials Database"}, "ground_state": {"method": "r²SCAN", "program": "dft", "energy_above_hull_meV_per_atom": 0, "magnetic_order": "none"}, "notes_on_the_results": {"notes": ["The second strongest line, at 524 cm⁻¹, is 89% as strong as the strongest, so a small error could make them change places.", "The Born charges, as means over directions and each element's atoms, are 1.89 for Ag, 4.44 for La and −2.11 for O. A line's dipole needn't follow from the mean Born charges, since their principal values run from 0.26 to 3.11 for Ag and from −3.26 to −1.00 for O.", "The remaining notes are on the crystal's structure and ground state.", "Learned potentials relaxed some other structures of this formula and put them higher, and DFT didn't calculate them, so one may still be lower."]}, "run_times": {"this_property": ["r²SCAN DFPT Γ-point phonons, permittivity and Born charges with their ground state (20 atoms, 48 k-points, further k-points of its own for the field's response): 73 s on 16 vCPUs (AMD EPYC)."]}}